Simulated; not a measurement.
{"formula": "Ca(OH)2", "space_group": "P-3m1", "property": "relaxed structure and ground state", "method": {"name": "r²SCAN+D3", "program": "dft", "in_general": "The crystal is relaxed with density functional theory in a plane-wave PAW code, using r²SCAN+D3, with spin. That is r²SCAN, a meta-GGA functional, with the D3(BJ) correction for dispersion forces. DFT starts from a learned potential's guess (PET-MAD or PET-OMat) where that lies near the starting structure, and from the starting structure too where the guess goes far. A few collinear magnetic orders are tried wherever a moment survives, and the relaxation keeps the starting symmetry unless such an order lowers it. All this is at 0 K, for perfectly ordered crystals, without zero-point energy, spin–orbit coupling or a Hubbard U. D3 adds an attraction between pairs of atoms, whose strength goes by their elements and their numbers of neighbours. It is used with Becke–Johnson damping and without its three-body term. D4 has one, but its pair terms differ too, since they depend on charges and have other fitted numbers. In the binding between layers, chains or molecules, that difference outweighed the triples in about half of 38 crystals that we compared. For some elements the pairs' strength can change abruptly with the number of neighbours, which put steps of up to 75 meV per atom in the energies of their measured crystals as we scaled the cells. Such steps turned up with Cr, Mn, Fe, Co, Ni, Ge, Mo, Tc, Ru, Pd, In, Sn, W, Re, Tl and Pb, though seldom with some of them."}, "values": {"volume_Å3_per_atom": 10.5, "density_g_per_cm3": 2.34, "formation_energy_eV_per_atom": -2.054, "band_gap_eV": 5.0, "least_direct_gap_eV": 5.0, "magnetic_order": "none"}, "structure": {"cell": {"a": 3.567, "c": 4.766}, "sites": [["Ca", "1a", 0, 0, 0], ["O", "2d", "1/3", "2/3", 0.24], ["H", "2d", "1/3", "2/3", 0.4419]], "relaxed_in": "r²SCAN+D3", "starting_structure": "a measured one from the Crystallography Open Database", "before_relaxation": {"space_group": "P-3m1", "cell": {"a": 3.589, "c": 4.911}, "sites": [["Ca", "1a", 0, 0, 0], ["O", "2d", "1/3", "2/3", 0.2341], ["H", "2d", "1/3", "2/3", 0.4285]]}}, "measured": ["Measured at an unlisted temperature: a = 3.589 Å and c = 4.911 Å (Acta Crystallographica B 49, 812, 1993; COD 1001769). The relaxed volume is 4.1% smaller. In the measured cell, the relaxed fractional coordinates put every atom within 0.07 Å of its measured place."], "notes_on_the_results": {"notes": ["Relaxed Ca(OH)₂: space group P-3m1, 5 atoms in the primitive cell, 10.50 Å³ per atom, 2.34 g/cm³", "Neighbours: Ca has 6 O at 2.36 Å [CaO₆ octahedron, angles 82 to 98°]. O has 1 H at 0.96 Å and 3 Ca at 2.36 Å. H has 1 O at 0.96 Å, and faces 3 O at 2.56 Å (O–H···O 126°). The shortest Ca–Ca distance is 3.57 Å.", "The strongest bonds, judged by their lengths, form layers, and the shortest contact between those is H–H at 2.13 Å. Between atoms other than H it is O–O at 3.22 Å.", "Formation energy: −2.054 eV per atom, from fcc Ca (space group Fm-3m), O₂ molecules and H₂ molecules.", "Magnetism: no moments survive from a start with parallel spins.", "Band gap (r²SCAN+D3): 5.00 eV, direct, at Γ."]}, "run_times": {"this_calculation": ["r²SCAN+D3 single point (5 atoms, 240 k-points, spin-polarised): 3 s on 4 vCPUs (Intel Xeon).", "r²SCAN+D3 relaxation, 2 runs (5 atoms): 4 s (864 k-points, 2 steps) and 8 s (240 k-points, 11 steps) on 4 vCPUs (Intel Xeon).", "r²SCAN+D3 single point with band energies, 2 runs (5 atoms, 240 k-points): 1 s (bands at 3 k-points) and 2 s (bands at 131 k-points) on 4 vCPUs (Intel Xeon).", "s-dftd3, D3 dispersion energies at several volumes (5 atoms): 1 s on 4 vCPUs (Intel Xeon).", "Together these used 76 vCPU-seconds."]}}